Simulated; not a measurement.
{"step": "CCHCH2CCCHC* → CHCCCH2CHC* + C*", "face": "Ir(111)", "about": "Part of a network of reactions for the thermal atomic layer deposition of Ir on itself. The slab was cut from the crystal at rev-vdW-DF2's lattice (a = 3.859 Å), and is 11.1 Å thick, with its lowest 67% of atoms held. In rev-vdW-DF2's tests of this slab with Cl, CO and an adatom, a finer k-mesh than the energies' moved an energy of adsorption by up to 0.02 eV (1.0%), a wider cell (where the site was the same) by 0.05 eV (2.3%), and more held layers by 0.06 eV (2.9%), where the percentages are of those energies' mean size.", "method": "Plane-wave PAW DFT in our DFT code. rev-vdW-DF2 made the structures and vibrations, from starts that learned potentials proposed, and r²SCAN+rVV10, optB88-vdW and RPBE are single points on those structures. optB88-vdW is close kin to rev-vdW-DF2, so their agreement shows little, and RPBE has no dispersion, so it binds large fragments too weakly. A star marks what is adsorbed. Each fragment is alone in its cell on a clean face, where a film that grows is crowded and rough. Energies are electronic, with no zero-point energy unless they say so. The slab is Ir96, with its lowest 64 atoms held, in a cell of 1.03 nm² by 27.5 Å, with a dipole correction. Its k-mesh is 2×2 shifted for structures and 3×3 shifted for energies, which are extrapolated from a Gaussian smearing of 0.2 eV. Each energy had a search for lower electronic states. rev-vdW-DF2's also tested for a magnet, and the other methods have spin only where it found one. Wavenumbers are with the slab held still, so by the reduced mass the stretch of a bond to one of its atoms is too low, by up to about half where that atom is much the lighter. Reactants and products are each at their lowest found, and apart, from runs that aren't among those timed here. Atoms count as bonded within 1.22 times the sum of their covalent radii plus 0.1 Å, and hollows of different stacking aren't told apart.", "search": "The learned potential PET-MAD began 18 scans and 40 guesses with the bonds half made, and refined the lowest, which it also tried at 24 other places. Another learned potential climbed from 32 copies of the lowest tops. DFT tried 3 of the lowest paths, and a lower one may exist. Moves between sites and conformers are taken to be faster than the step. One calculator jumped between all these structures, which is the likely cause of any warning on its trajectory's energy.", "known_errors": ["Against 15 barriers of small molecules on Ru, Rh, Ir and NiAl, derived from measurements (three are those of functionals that match molecular beams, one of them RPBE), the mean absolute error was 0.41 eV (46% of the mean size) in rev-vdW-DF2, 0.50 (55%) in r²SCAN+rVV10, 0.35 (39%) in optB88-vdW and 0.16 (18%) in RPBE. On average rev-vdW-DF2 put the 7 from the gas 0.56 eV (77%) too low, the 5 splittings on the surface 0.29 eV (31%) too low and the 3 recombinations 0.28 eV (22%) too high. In rev-vdW-DF2, 29 differences between them of over 0.2 eV (0.87 on average) were 58% off, and 86% had the right sign. So rev-vdW-DF2 missed our pass mark (0.2 eV and 25%, with differences under 50% off and 85% right in sign). RPBE met it. Trends between faces are barely tested. No measured case had a halogen, a precursor or a large ligand, or was on Mo or a silicide.", "A random 162 steps were searched again on PET-MAD alone, about three times as hard and from another seed. In rev-vdW-DF2 its top was over 0.1 eV lower (about 14% of a typical barrier) in 24, and that much higher in 11. Only 10 of the lower ones were converged saddles that lead to the products, and those were at most 0.5 eV lower.", "As a test of the program alone, VASP made r²SCAN+rVV10 single points on the same structures for 1099 steps of smaller fragments without spin. Its barriers differed from our DFT code's by a mean 0.004 eV (0.6% of their mean size), and by at most 0.03."], "outcome": "The top is a saddle that was converged on DFT's forces, with a negative curvature along its mode. DFT relaxations from its two sides gave the structures before and after it. Those could stop at 0.05 eV/Å, so either may be a shelf and no true minimum.", "top_above_the_reactants_eV": {"rev-vdW-DF2": 1.43, "r²SCAN+rVV10": 1.51, "optB88-vdW": 1.43, "RPBE": 1.47, "range": "0.08 eV, 5% of their mean size (0.08 eV without RPBE)"}, "reaction_energy_eV": {"rev-vdW-DF2": 0.09, "r²SCAN+rVV10": 0.02, "optB88-vdW": 0.13, "RPBE": 0.13, "range": "0.11 eV, of values near zero (0.11 eV without RPBE)", "signs": "too near zero to tell"}, "rates": {"about": "By transition-state theory, at kT/h over the highest in free energy of the top and the two sides, with no tunnelling, diffusion or count of equivalent paths. Where two fragments meet, a constant is per site, and is to be multiplied by both coverages. The adsorbate's atoms vibrate harmonically on a rigid slab, with imaginary modes and those under 50 cm⁻¹ raised to that, which understates the entropy of what is loosely bound.", "°C": [200, 300, 400], "forward": {"rev-vdW-DF2_zero_point_change_to_the_top_eV": -0.09, "rev-vdW-DF2_prefactor_over_the_top_at_300_°C_per_s": "8.7e+12", "log10_rate_constant_per_s": {"rev-vdW-DF2": [-1.4, 1.2, 3.0], "r²SCAN+rVV10": [-2.3, 0.4, 2.4], "optB88-vdW": [-1.4, 1.1, 3.0], "RPBE": [-1.8, 0.8, 2.7], "range": [0.9, 0.8, 0.6], "range_without_RPBE": [0.9, 0.8, 0.6]}}, "backward": {"rev-vdW-DF2_zero_point_change_to_the_top_eV": -0.03, "rev-vdW-DF2_prefactor_over_the_top_at_300_°C_per_s": "7.4e+12", "log10_rate_constant_per_s": {"rev-vdW-DF2": [-1.0, 1.4, 3.2], "r²SCAN+rVV10": [-2.7, 0.0, 2.0], "optB88-vdW": [-0.7, 1.7, 3.4], "RPBE": [-1.0, 1.4, 3.2], "range": [2.0, 1.7, 1.4], "range_without_RPBE": [2.0, 1.7, 1.4]}}}, "in_rev-vdW-DF2": {"apart": {"CCHCH2CCCHC*": "C to 3 Ir (×2); C to 1 Ir (×2); C to 2 Ir (×2)", "C*": "C to 3 Ir", "CHCCCH2CHC*": "C to 3 Ir; C to 1 Ir; C to 2 Ir (×3)"}, "along_the_path": {"before": {"eV_against_the_top_on_the_structures_mesh": -1.1, "parting_C1–C2_Å": 1.48, "bonded": "C to 3 Ir (×2); C to 1 Ir (×2); C to 2 Ir (×2)"}, "top": {"eV_against_the_top_on_the_structures_mesh": 0.0, "parting_C1–C2_Å": 2.13, "bonded": "C to 3 Ir (×2); C to 1 Ir (×2); C to 2 Ir (×2)"}, "after": {"eV_against_the_top_on_the_structures_mesh": -0.72, "parting_C1–C2_Å": 2.9, "bonded": "C to 3 Ir (×2); C to 2 Ir (×3); C to 1 Ir"}}, "at_the_top": {"bonds_to_the_slab_Å": {"C1–Ir(s)": [1.94, 1.98, 2.03], "C2–Ir(s)": [2.04], "C4–Ir(s)": [2.05, 2.27], "C5–Ir(s)": [2.1, 2.15], "C9–Ir(s)": [2.27], "C11–Ir(s)": [1.94, 2.03, 2.15]}, "own_bonds_Å": {"C2–C4": 1.42, "C4–C5": 1.42, "C5–C6": 1.51, "C6–C9": 1.51, "C9–C11": 1.41}, "bader_charge_e": -1.02, "bader_charges_e": {"C1": -0.44, "C2": -0.11, "C4": -0.2, "C5": -0.17, "C6": 0.07, "C9": -0.05, "C11": -0.37}, "work_function_eV": {"clean": 5.75, "with_it": 4.73}, "d_band_centre_of_the_bonded_atoms_when_clean_eV": -2.13, "largest_move_of_a_slab_atom_Å": 0.32, "wavenumbers_cm-1": "366i 194 270 292 302 323 381 422 436 480 487 502 545 556 651 681 711 818 886 914 960 1043 1065 1119 1163 1239 1357 1373 1393 2889 2955 3062 3087", "structure_Å": "C1 0.00 0.00 1.21; C2 -0.55 1.91 1.96; H3 -0.01 1.94 2.90; C4 -1.81 2.47 1.64; C5 -2.50 3.71 1.78; C6 -2.43 4.77 2.86; H7 -2.98 4.42 3.76; H8 -1.39 4.96 3.15; C9 -3.12 5.98 2.29; H10 -3.18 6.90 2.89; C11 -4.15 5.65 1.38; Ir(s) -1.35 -0.79 0.06; Ir(s) 1.49 -0.71 0.11; Ir(s) 0.15 1.67 0.06; Ir(s) -2.71 1.59 0.02; Ir(s) -1.24 4.01 0.07; Ir(s) -3.99 3.94 0.31; Ir(s) -2.57 6.42 0.14; Ir(s) -5.42 6.31 0.07"}}, "run_times": ["a search for a fragment's poses with the learned potential PET-MAD (107 atoms): 575 s on 16 vCPUs (AMD EPYC).", "a search for a step's saddles with the learned potential PET-MAD (107 atoms): 820 s on 16 vCPUs (AMD EPYC).", "rev-vdW-DF2 search for a saddle and its ends in our DFT code, with the learned potential PET-MAD choosing the steps, 2 runs (107 atoms): 689 to 998 s each on 16 vCPUs (AMD EPYC).", "rev-vdW-DF2 relaxation of a slab in our DFT code (96 atoms): 58 s on 16 vCPUs (AMD EPYC).", "rev-vdW-DF2 single point on a slab in our DFT code, with a search for lower electronic states, 3 runs (96 to 107 atoms): 30 to 547 s each on 16 vCPUs (AMD EPYC).", "r²SCAN+rVV10 single point on a slab in our DFT code, with a search for lower electronic states, 2 runs (96 to 107 atoms): 206 to 447 s each on 16 vCPUs (AMD EPYC).", "optB88-vdW single point on a slab in our DFT code, with a search for lower electronic states, 2 runs (96 to 107 atoms): 52 to 116 s each on 16 vCPUs (AMD EPYC).", "RPBE single point on a slab in our DFT code, with a search for lower electronic states, 2 runs (96 to 107 atoms): 39 to 92 s each on 16 vCPUs (AMD EPYC).", "searches for saddles and their ends with a learned potential, and not DFT (107 atoms): 13 s on one shared H100.", "rev-vdW-DF2 force constants of an adsorbate by finite differences in our DFT code, 2 runs (107 atoms): 876 to 1,477 s each on 16 vCPUs (AMD EPYC)."]}